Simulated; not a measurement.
{"formula": "Ir3Pt", "space_group": "P4/mmm", "property": "Bader charges", "method": {"name": "r²SCAN, with Bader's analysis of the density", "program": "our DFT code", "known_error": "In our tests on over 100 crystals, our DFT code's and VASP's mean charges of an element differed by 0.01 e in the median, and by about 0.3 e at most, in perchlorates, where our DFT code's match a calculation with all the electrons."}, "notes": ["A Bader charge is not an oxidation state: in a salt it's usually smaller, and in an alloy it also counts how the atoms share the space.", "Our own script averages the atoms' charges, and gives any maximum of the density on a bond between two like atoms of a non-metal or metalloid to those atoms.", "Electrons between the atoms, as in an electride, count as an atom's unless the density has a maximum there.", "The values leave out spin–orbit coupling."], "values": {"mean_charges_e": {"Ir": 0.04, "Pt": -0.13}, "mean_basin_volumes_Å3": {"Ir": 14.3, "Pt": 15.1}}, "structure": {"cell": {"a": 2.73, "c": 7.77}, "sites": [["Ir", "1a", 0, 0, 0], ["Ir", "2h", 0.5, 0.5, 0.2412], ["Pt", "1b", 0, 0, 0.5]], "relaxed_in": "r²SCAN", "starting_structure": "a calculated one from the Alexandria database"}, "ground_state": {"method": "r²SCAN", "program": "our DFT code", "energy_above_hull_meV_per_atom": 40, "magnetic_order": "none"}, "run_times": {"this_property": ["Our DFT code, r²SCAN single point with Bader charges (4 atoms, 3,468 k-points): 23 s on 4 vCPUs (Intel Xeon)."]}}